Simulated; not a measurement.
{"formula": "KBa4Sb3O", "space_group": "I4/mcm", "property": "phonon spectrum", "method": {"name": "harmonic phonons by finite displacements in r²SCAN+rVV10", "program": "The DFT code for the forces and phonopy 4.13 for the interpolation, with our own scripts for the force constants and sums", "known_error": "In our tests of r²SCAN on insulators without moments, the highest optical frequency at Γ, without any longitudinal shift, was typically 1.3% from the measured one (91 crystals) and the entropy at 298 K 1.2% (62), with nine in ten within about 6 and 4%, but one soft polar mode was 30% too low."}, "notes": ["The force constants are from frozen waves at 4 distinct wavevectors, on a superlattice that is at least 17 Å across.", "The LO–TO splitting is from Born charges and ε∞ found by perturbation theory with r²SCAN.", "The optical frequencies at Γ are without the shift of the longitudinal modes.", "The sums over the modes are given whether or not the crystal survives to each temperature, and leave out anharmonicity and thermal expansion.", "An instability between the calculated wavevectors could be missed, as could a weak one to a uniform strain.", "The Debye temperature is that of a Debye spectrum with the same mean frequency, and can lie far from the usual one, which rests on the sound waves.", "The dispersion's lines are in the reciprocal axes of the conventional cell, and run from Γ up to the wave that doubles the primitive cell. A point with * is interpolated, which is least sure for the lowest branches, and can make a real mode imaginary. At ζ = 0 the longitudinal modes have their shift for that direction.", "Wavevectors q are in the reciprocal axes of the conventional cell.", "The values leave out spin–orbit coupling.", "The remaining notes are on the crystal's structure and ground state.", "The gap in r²SCAN+rVV10 is typically 20 to 30% too narrow, by our tests."], "values": {"has_imaginary_modes": false, "highest_frequency_cm-1": 327, "optical_frequencies_at_gamma_cm-1": [50, 50, 53, 53, 54, 56, 56, 57, 60, 64, 66, 66, 66, 70, 72, 72, 80, 83, 84, 84, 84, 86, 86, 90, 90, 92, 95, 95, 102, 102, 103, 103, 108, 108, 110, 111, 120, 131, 135, 135, 136, 141, 141, 163, 164, 267, 267, 272, 272, 287, 295], "highest_longitudinal_frequency_at_gamma_cm-1": 326, "frequencies_at_zone_boundary_cm-1": {"q = (0, 0, 1)": [35, 36, 36, 41, 41, 51, 51, 52, 57, 58, 59, 66, 66, 66, 69, 75, 75, 77, 77, 80, 81, 82, 82, 83, 83, 86, 90, 90, 91, 92, 93, 93, 101, 101, 101, 103, 103, 103, 122, 125, 134, 134, 140, 142, 142, 142, 163, 165, 267, 267, 273, 273, 291, 327], "q = (1/2, 0, 1/2)": [36, 36, 39, 39, 44, 44, 56, 56, 59, 59, 64, 64, 69, 69, 70, 70, 73, 73, 75, 75, 78, 78, 82, 82, 85, 85, 88, 88, 94, 94, 96, 96, 101, 101, 106, 106, 110, 110, 120, 120, 133, 133, 137, 137, 140, 140, 165, 165, 271, 271, 281, 281, 300, 300], "q = (1/2, 1/2, 0)": [39, 40, 42, 45, 45, 52, 53, 53, 58, 60, 62, 63, 64, 65, 70, 70, 70, 72, 73, 73, 76, 81, 82, 85, 88, 90, 90, 95, 96, 96, 97, 97, 99, 101, 102, 104, 111, 111, 113, 122, 128, 131, 135, 139, 140, 140, 167, 168, 270, 270, 289, 290, 291, 309]}, "dispersion_cm-1": {"(ζ, 0, 0)": {"ζ = 0": [0, 0, 0, 50, 50, 53, 53, 54, 56, 56, 57, 60, 64, 66, 67, 70, 70, 73, 73, 80, 83, 84, 85, 86, 86, 86, 90, 92, 92, 95, 95, 102, 103, 103, 108, 109, 110, 111, 114, 121, 131, 135, 136, 136, 141, 145, 163, 164, 267, 272, 272, 287, 292, 295], "ζ = 1/2*": [32, 35, 39, 45, 45, 46, 51, 53, 57, 61, 65, 66, 69, 69, 70, 71, 73, 75, 75, 77, 78, 79, 81, 82, 84, 88, 88, 89, 94, 94, 94, 95, 99, 99, 105, 107, 110, 113, 118, 122, 132, 133, 136, 138, 138, 141, 165, 166, 271, 271, 280, 286, 288, 307], "ζ = 1": [35, 36, 36, 41, 41, 51, 51, 52, 57, 58, 59, 66, 66, 66, 69, 75, 75, 77, 77, 80, 81, 82, 82, 83, 83, 86, 90, 90, 91, 92, 93, 93, 101, 101, 101, 103, 103, 103, 122, 125, 134, 134, 140, 142, 142, 142, 163, 165, 267, 267, 273, 273, 291, 327]}, "(ζ, ζ, 0)": {"ζ = 0": [0, 0, 0, 50, 50, 53, 53, 54, 56, 56, 57, 60, 64, 66, 67, 70, 70, 73, 73, 80, 83, 84, 85, 86, 86, 86, 90, 92, 92, 95, 95, 102, 103, 103, 108, 109, 110, 111, 114, 121, 131, 135, 136, 136, 141, 145, 163, 164, 267, 272, 272, 287, 292, 295], "ζ = 1/4*": [27, 28, 39, 43, 44, 47, 54, 57, 57, 58, 60, 63, 63, 65, 68, 70, 71, 73, 75, 78, 79, 81, 81, 84, 84, 90, 90, 92, 94, 95, 97, 98, 101, 102, 105, 109, 110, 112, 117, 117, 129, 133, 136, 138, 140, 141, 165, 166, 268, 271, 281, 288, 291, 302], "ζ = 1/2": [39, 40, 42, 45, 45, 52, 53, 53, 58, 60, 62, 63, 64, 65, 70, 70, 70, 72, 73, 73, 76, 81, 82, 85, 88, 90, 90, 95, 96, 96, 97, 97, 99, 101, 102, 104, 111, 111, 113, 122, 128, 131, 135, 139, 140, 140, 167, 168, 270, 270, 289, 290, 291, 309]}, "(0, 0, ζ)": {"ζ = 0": [0, 0, 0, 50, 50, 53, 53, 54, 56, 57, 60, 64, 66, 66, 66, 67, 70, 73, 73, 80, 83, 84, 85, 85, 86, 86, 90, 90, 92, 95, 95, 102, 102, 103, 103, 108, 110, 111, 121, 129, 131, 135, 135, 136, 141, 141, 163, 164, 267, 267, 272, 272, 295, 326], "ζ = 1/2*": [20, 20, 32, 42, 49, 49, 53, 53, 54, 59, 63, 63, 65, 67, 67, 72, 72, 76, 76, 78, 83, 84, 84, 84, 84, 84, 89, 89, 92, 94, 94, 101, 101, 102, 103, 103, 105, 107, 123, 123, 135, 135, 138, 139, 142, 142, 163, 164, 267, 267, 273, 273, 293, 327], "ζ = 1": [35, 36, 36, 41, 41, 51, 51, 52, 57, 58, 59, 66, 66, 66, 69, 75, 75, 77, 77, 80, 81, 82, 82, 83, 83, 86, 90, 90, 91, 92, 93, 93, 101, 101, 101, 103, 103, 103, 122, 125, 134, 134, 140, 142, 142, 142, 163, 165, 267, 267, 273, 273, 291, 327]}}, "density_of_states": {"bin_width_cm-1": 20, "percent_of_modes": [0, 4, 14, 21, 21, 12, 10, 3, 4, 0, 0, 0, 0, 5, 4, 2, 0]}, "mean_frequency_cm-1": 110, "mean_frequency_by_element_cm-1": {"K": 108, "Ba": 85, "Sb": 90, "O": 274}, "debye_temperature_of_the_mean_frequency_K": 211, "widest_gap_cm-1": 99, "branch_groups": [{"branches": 46, "range_cm-1": [0, 145], "kinetic_energy_percent": {"Ba": 52, "Sb": 35, "K": 13}}, {"branches": 2, "range_cm-1": [163, 168], "kinetic_energy_percent": {"Sb": 92}}, {"branches": 6, "range_cm-1": [267, 327], "kinetic_energy_percent": {"O": 95}}], "zero_point_energy_meV_per_atom": 20.5, "vibrational_free_energy_meV_per_atom": {"50 K": 19, "100 K": 11, "200 K": -18, "298 K": -60, "600 K": -231, "1000 K": -517}, "vibrational_entropy_J_per_K_mol_atoms": {"50 K": 8.6, "100 K": 20.4, "200 K": 35.6, "298 K": 45.1, "600 K": 62.2, "1000 K": 74.9}, "isochoric_heat_capacity_J_per_K_mol_atoms": {"50 K": 13.5, "100 K": 20.0, "200 K": 23.3, "298 K": 24.2, "600 K": 24.7, "1000 K": 24.9}, "isochoric_specific_heat_at_298_K_J_per_g_K": 0.224, "mean_on_site_force_constant_N_per_m": {"K": 30, "Ba": 68, "Sb": 67, "O": 73}, "rms_displacement_along_one_axis_at_298_K_Å": {"K": 0.171, "Ba": 0.114, "Sb": 0.113, "O": 0.12}, "rms_displacement_along_one_axis_at_0_K_Å": {"K": 0.069, "Ba": 0.042, "Sb": 0.043, "O": 0.066}, "rms_displacement_by_axis_at_298_K_Å": {"K": {"c": 0.236, "perpendicular to c": 0.126}, "Ba": {"c": 0.11, "perpendicular to c": 0.116}, "Sb": {"c": 0.119, "perpendicular to c": 0.109}, "O": {"c": 0.108, "perpendicular to c": 0.125}}}, "structure": {"cell": {"a": 8.839, "c": 16.552}, "sites": [["K", "4c", 0, 0, 0], ["Ba", "16l", 0.159, 0.659, 0.1546], ["Sb", "4a", 0, 0, 0.25], ["Sb", "8h", 0.3843, 0.8843, 0], ["O", "4b", 0, 0.5, 0.25]], "relaxed_in": "r²SCAN+rVV10", "starting_structure": "a calculated one from the Materials Project"}, "ground_state": {"method": "r²SCAN+rVV10", "program": "dft", "energy_above_hull_meV_per_atom": 0, "magnetic_order": "none"}, "notes_on_the_results": {"notes": ["The zone's boundary is listed only where a wave doubles the cell. The softest mode there has 40% of its kinetic energy on Ba, 39% on K and 21% on Sb. K moves furthest."]}, "run_times": {"this_property": ["r²SCAN+rVV10 single point (18 atoms, 4×4×4 k-mesh): 32 s on 4 vCPUs (AMD EPYC).", "r²SCAN+rVV10 single point, 41 runs: from 22 s (18 atoms, 4×4×4 k-mesh) to 64 s (36 atoms, 32 k-points) on 16 vCPUs (AMD EPYC), summing to 29 min.", "r²SCAN DFPT permittivity and Born charges with their ground state (18 atoms, 36 k-points, further k-points of its own for the field's response): 35 s on 16 vCPUs (AMD EPYC).", "phonopy, phonon spectrum and thermal properties from given force constants (18 atoms): 3 s on 4 vCPUs (AMD EPYC).", "phonopy, phonon density of states from given force constants (18 atoms): 2 s on 4 vCPUs (AMD EPYC).", "phonopy, phonon dispersion from given force constants (18 atoms): 2 s on 4 vCPUs (AMD EPYC).", "Together these used 7.9 vCPU-hours."]}}